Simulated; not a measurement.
{"conductor": "IrAl (CsCl type)", "boundary": "Σ27 (115)[1-10] symmetric tilt boundary", "disorientation_deg": 31.6, "series": ["The resistance of grain boundaries in IrAl (CsCl type): symmetric tilt about [1-10]", "The resistance of the Σ27 (115)[1-10] symmetric tilt boundary in cubic conductors"], "method": "Landauer transmission at zero bias between two semi-infinite perfect crystals, from plane-wave PAW DFT in our DFT code, in r²SCAN, PBEsol, LAK (the meta-GGA of Lebeda, Aschebrock and Kümmel) and PBEsol+SOC (with spin–orbit coupling), all on one structure. The junction's potential comes from a slab of 167 atoms, with about 15 Å or more of each crystal, k-points that span 38 Å or more, a Gaussian smearing of 0.1 eV and no search for lower electronic states. In r²SCAN, PBEsol and LAK the program then solved that slab again with Fermi–Dirac occupations at 300 K, on k-points that it chose for an error of 1% in the resistance (357 inequivalent ones in r²SCAN, where the table of runs counts the first run's). Each crystal's potential comes from a bulk run of its own. The plane waves fade out smoothly around 570 eV in r²SCAN, 330 eV in PBEsol, 570 eV in LAK and 330 eV in PBEsol+SOC. The conductance per area, G, is averaged over the electrons' energies at 300 K, with the atoms at rest, and is summed over 1,180 inequivalent k-points in r²SCAN, which the program refined. With G₁ and G₂ the perfect crystals' ballistic conductances, the specific resistance is 1/G − (1/G₁ + 1/G₂)/2, a formula that takes the arriving electrons' directions to be randomised. 1 fΩ m² is 10⁻¹⁵ Ω m². In PBEsol+SOC we left out the program's second self-consistent run, at 300 K and on refined k-points.", "structure_found_by": "The clean boundary is flat, ordered and at 0 K. 933 trials on interatomic potentials, ranked by the learned potential PET-MAD, proposed its forms, at the crystal's own composition. r²SCAN relaxed the best in a periodic bicrystal, whose boundaries are about 13 Å apart, and this is the lowest that ended soundly, or the simplest that ties with it. It was then set between two perfect crystals at r²SCAN's lattice, which were held at the offset of that bicrystal's grains, and r²SCAN relaxed the 19 Å between them again, in a slab with about 7 Å or more of each.", "tests": "On 15 ordered grain boundaries in 11 conductors, 25 Å of each crystal in the slab changed the resistance by at most 0.5%. Relaxing a region about 10 Å thicker around each of those boundaries changed its resistance by at most 2%. As a second code, SIESTA with TBtrans repeated 200 of our smaller ordered boundaries in PBEsol, on the same structures and by the same formula. Of those, 95 had a guest, and 183 were drawn at random. It gave no result on 2 more. Our DFT code's whole resistance differed from SIESTA's by a median 1.3%, and by at most 20%.", "lab_check": "We found no usable measurement of the resistance of a boundary or fault in such a compound. On elemental metals' clean boundaries this method missed its lab check, as in earlier studies, since real polycrystals resisted up to several times as much.", "doubts": ["Some of these results are doubtful; see the notes after them."], "results": {"r²SCAN": {"specific_resistance_fOhm_m2": 10.2, "conductance_per_fOhm_m2": 0.07497, "perfect_crystal's_ballistic_conductance_per_fOhm_m2": 0.317, "percent_of_channels_reflected": 76.4, "program's_estimate_of_the_k_sum's_error_in_the_conductance_percent": 0.8}, "PBEsol": {"specific_resistance_fOhm_m2": 9.35, "conductance_per_fOhm_m2": 0.08102, "perfect_crystal's_ballistic_conductance_per_fOhm_m2": 0.334, "percent_of_channels_reflected": 75.8, "program's_estimate_of_the_k_sum's_error_in_the_conductance_percent": 0.8}, "LAK": {"specific_resistance_fOhm_m2": 11.8, "conductance_per_fOhm_m2": 0.06538, "perfect_crystal's_ballistic_conductance_per_fOhm_m2": 0.285, "percent_of_channels_reflected": 77.1, "program's_estimate_of_the_k_sum's_error_in_the_conductance_percent": 0.8}, "PBEsol+SOC": {"specific_resistance_fOhm_m2": 8.49, "conductance_per_fOhm_m2": 0.08576, "perfect_crystal's_ballistic_conductance_per_fOhm_m2": 0.315, "percent_of_channels_reflected": 72.8, "program's_estimate_of_the_k_sum's_error_in_the_conductance_percent": 1.0}}, "range_across_methods_as_percent_of_their_mean": 33.2, "resistivity_that_one_such_boundary_across_a_line_every_10_nm_would_add_uOhm_cm": {"r²SCAN": 102, "PBEsol": 93.5, "LAK": 118, "PBEsol+SOC": 84.9}, "copper_calculated_likewise": {"boundary": "Σ5 (210)[001] symmetric tilt boundary", "specific_resistance_fOhm_m2": {"r²SCAN": 0.142, "PBEsol": 0.14, "LAK": 0.146}, "this_boundary's_over_that": {"r²SCAN": 72, "PBEsol": 67, "LAK": 81}}, "the_boundary": {"about": "In r²SCAN, for the clean boundary in the periodic bicrystal. A bond joins unlike atoms within 3.24 Å. An atom is disturbed if its neighbours lie, as a root mean square, over a tenth of the shortest bond from their places in either grain.", "lattice_constants_A": [2.994, 2.994, 2.994], "energy_J_m2": 1.451, "excess_volume_A3_per_A2": 0.46, "repeat's_area_A2": 46.6, "the_boundary's_plane_is": "no mirror or glide plane", "disturbed_atoms_per_nm2": 36.5, "net_bonds_missing_per_nm2": 12.9, "shortest_distances_A": {"bicrystal": {"Al–Al": 2.58, "Al–Ir": 2.41, "Ir–Ir": 2.71}, "bulk": {"Al–Al": 2.99, "Al–Ir": 2.59, "Ir–Ir": 2.99}}}, "its_electrons": {"method": "r²SCAN", "percent_reflected_at_0.15_eV_below_the_Fermi_level_at_it_and_0.15_eV_above": [71, 76, 79], "least_and_most_Bader_charge_e": {"between_the_crystals": {"Al": [2.09, 2.33], "Ir": [-3.08, -1.87]}, "in_the_lower_crystal": {"Al": 2.33, "Ir": -2.32}}}, "structure": {"repeat_in_the_plane_A": [[4.2336, 0.0, 0.0], [-2.1168, 10.9992, 0.0]], "lower_crystal": {"fills_the_heights_below_A": 3.272, "vectors_A": [[4.2336, 0.0, 0.0], [2.1168, 10.9992, 0.0], [2.1168, 2.0369, 0.5761]], "atoms_A": [["Ir", 2.117, 0.587, 4.28], ["Al", 2.117, 2.217, 6.296]]}, "atoms_between_A": [["Al", 2.117, 3.024, 3.419], ["Ir", 2.117, 9.549, 3.704], ["Al", 0.0, 5.059, 3.996], ["Ir", 2.117, 0.585, 4.277], ["Al", 2.117, 7.098, 4.575], ["Ir", 0.0, 2.614, 4.865], ["Al", 0.0, 9.137, 5.152], ["Ir", 2.117, 4.649, 5.421], ["Al", 0.0, 0.176, 5.747], ["Ir", 0.0, 6.676, 6.004], ["Al", 2.117, 2.195, 6.324], ["Ir", 2.117, 8.727, 6.559], ["Al", 0.0, 4.219, 6.905], ["Ir", 0.0, 10.764, 7.145], ["Al", 2.117, 6.258, 7.47], ["Ir", 0.0, 1.793, 7.759], ["Al", 0.0, 8.309, 8.019], ["Ir", 2.117, 3.809, 8.304], ["Al", 2.117, 10.348, 8.653], ["Ir", 0.0, 5.812, 8.895], ["Al", 2.117, 1.399, 9.259], ["Ir", 2.117, 7.895, 9.375], ["Al", 0.0, 3.371, 9.946], ["Ir", 0.0, 9.925, 10.032], ["Al", 2.117, 5.303, 10.359], ["Ir", 0.0, 0.927, 10.621], ["Al", 0.0, 7.535, 10.796], ["Ir", 2.117, 2.95, 11.301], ["Al", 2.117, 9.527, 11.758], ["Ir", 0.0, 4.935, 11.981], ["Ir", 2.117, 7.041, 12.035], ["Al", 2.117, 0.482, 12.07], ["Al", 0.0, 7.163, 13.345], ["Ir", 0.0, 0.525, 13.454], ["Al", 2.117, 4.889, 13.467], ["Al", 0.0, 3.012, 13.775], ["Ir", 0.0, 9.556, 14.028], ["Ir", 2.117, 7.497, 14.711], ["Al", 2.117, 1.1, 14.729], ["Ir", 0.0, 5.39, 15.08], ["Al", 2.117, 9.935, 15.368], ["Ir", 2.117, 3.441, 15.605], ["Al", 0.0, 7.925, 16.012], ["Ir", 0.0, 1.42, 16.238], ["Al", 2.117, 5.846, 16.524], ["Ir", 0.0, 10.396, 16.866], ["Al", 0.0, 3.831, 17.059], ["Ir", 2.117, 8.353, 17.478], ["Al", 2.117, 1.85, 17.64], ["Ir", 0.0, 6.286, 17.994], ["Al", 2.117, 10.815, 18.241], ["Ir", 2.117, 4.274, 18.579], ["Al", 0.0, 8.765, 18.851], ["Ir", 0.0, 2.248, 19.132], ["Al", 2.117, 6.718, 19.422], ["Ir", 2.117, 0.224, 19.723], ["Al", 0.0, 4.685, 19.995], ["Ir", 2.117, 9.183, 20.305], ["Al", 2.117, 2.662, 20.571], ["Ir", 0.0, 7.138, 20.868], ["Al", 0.0, 0.63, 21.148], ["Ir", 2.117, 5.111, 21.453], ["Al", 0.0, 9.591, 21.731]], "upper_crystal": {"fills_the_heights_above_A": 21.878, "vectors_A": [[-4.2336, 0.0, 0.0], [-2.1168, -10.9992, 0.0], [-2.1168, -2.0369, 0.5761]], "atoms_A": [["Ir", 0.0, 10.412, 16.837], ["Al", 0.0, 8.782, 18.854]]}}, "notes_on_the_results": {"doubts": ["In the transmission's longer slab r²SCAN leaves a force of 0.15 eV/Å on a relaxed atom."]}, "run_times": ["r²SCAN relaxation between two leads, in our DFT code (111 atoms): 15 s on one H200.", "r²SCAN transmission in our DFT code (167 atoms): 3,237 s on one H200.", "PBEsol transmission in our DFT code (167 atoms): 456 s on one H200.", "LAK transmission in our DFT code (167 atoms): 2,907 s on one H200.", "transmission in our DFT code, with no result as it passed its time limit: 7,204 s on one H200.", "PBEsol+SOC transmission in our DFT code (167 atoms): 20,407 s on 32 vCPUs (AMD EPYC).", "PBEsol+SOC transmission in our DFT code (167 atoms): 769 s on one H200."]}